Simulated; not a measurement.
{"material": "Hf0.5Zr0.5O2 with Si on 6.25% of the cation sites and Ce on 6.25% of the cation sites, stress-free", "wanted": "its permittivity, stiffness and piezoelectric constants", "series": ["Hf0.5Zr0.5O2 with n Si on cation sites and n Ce on cation sites, in a cell of 32 formula units, stress-free: the number n changes", "Fluorite oxides with 2 Si on cation sites and 2 Ce on cation sites, in a cell of 32 formula units, stress-free: the host changes", "Hf0.5Zr0.5O2 with 2 Si on cation sites and 2 X on cation sites, in a cell of 32 formula units, stress-free: the element X changes"], "method": "Plane-wave PAW DFT in our DFT code, at 0 K, in a neutral periodic cell of 32 formula units, Hf14Zr14Si2Ce2O64, with a smooth cutoff centred at 570 eV (510 in HSE06). Structures were searched with the learned potential PET-MAD, and relaxed on the forces of r²SCAN+rVV10. The cations are in one fixed quasi-random arrangement. The search for the tetragonal phase leans against forms in which Hf and Zr lose their eighth bond, so such a form can lie lower. The cell's edges are relaxed and its angles held, but for the monoclinic one. Values in r²SCAN, PBEsol, LDA and HSE06 are each relaxed again in that functional, on its own lattice. Gaps are between the last filled and the first empty level on four k-points that include Γ, after a search for lower electronic states. Optical permittivities and Born charges are by perturbation theory, on k-points that our DFT code refines. The ions' harmonic response, the stiffness and the Berry phases are by finite differences on the k-point (¼, ¼, ¼), and in HSE06 on those four points.", "definitions": "Permittivities are relative and at fixed strain, stiffnesses are at fixed field, and piezoelectric constants are the proper ones. All are those of one domain, with no part from moving walls, hopping defects or a change of phase. Axes 1, 2 and 3 are x, y and z, which lie along or near each cell's a, b and c. In the polar phase a is the long axis, and c points along the polarisation as counted from the fluorite structure. The tetragonal phase has a cell like the fluorite's, and its fourfold axis is that of its largest shift, which is usually a. d33f is along c, with the plane across it clamped. A mean is a third of the trace. The effective polar frequency is that at which one vibration with all the Born charges' strength would give the ions' part of the permittivity. The shifts are means along axis 3, for a field or a strain along it, and linearity is tested only there. Coordinations are Hoppe's effective ones.", "known_errors": ["Mean errors of r²SCAN+rVV10 against measurements at room temperature, with marks that were set beforehand: monoclinic and polar fluorites' static permittivity, 17% on 4 values (mark 25%); bulk yttria-stabilised zirconia's static permittivity, 21% on 4 values (mark 20%) and 44% on 1 change with doping, which misses; doped tetragonal and cubic films' static permittivity, 41% on 6 values (mark 25%), which misses; yttria-stabilised zirconia's optical permittivity, 9% on 1 value (mark 10%).", "For HfO2 and its alloys alone, the sizes were off by these amounts: static permittivity −31 to +145% (8 values).", "For ZrO2 and its alloys alone, the sizes were off by these amounts: static permittivity −11 to +27% (6 values); optical permittivity +9% (1 value).", "Laboratories differ by up to about half on these permittivities. Stiffnesses, piezoelectric constants, strained films and uncompensated vacancies weren't checked against measurements.", "Against denser k-meshes, in one or two doped cells, the semilocal permittivities, stiffnesses and e33 moved by 0.2% at most, and the shears' e by under 2%, but the one k-point splits tetragonal HfO2's two equal principal values by up to 6%.", "In 16 polar cells VASP, along our DFT code's patterns of shifts, differed on average by 2.9% in the ions' part of ε33, 3.7% in e33 and 0.6% in C33.", "In 3 doped hafnias, the standard deviation between two or three quasi-random arrangements was 0 to 2% in the monoclinic phase's mean static permittivity, 1 to 5% in the polar one's, 18 to 39% in the tetragonal one's and 7 to 43% in e33.", "In 5 doped zirconias, the standard deviation between two or three quasi-random arrangements was 0 to 1% in the monoclinic phase's mean static permittivity, 1 to 10% in the polar one's, 2 to 7% in the tetragonal one's and 3 to 32% in e33."], "doubts": ["Some of these results are doubtful; see the notes after them."], "phases": {"polar orthorhombic (Pca2₁)": {"mean_static_permittivity": {"r²SCAN+rVV10": 27.0, "PBEsol": 27.8, "LDA": 26.2}, "static_permittivity_11_22_33": {"r²SCAN+rVV10": [20.4, 27.4, 33.2], "PBEsol": [21.6, 28.6, 33.3], "LDA": [20.4, 26.7, 31.3]}, "mean_optical_permittivity": {"r²SCAN+rVV10": 4.92, "PBEsol": 5.38, "LDA": 5.38}, "e33_C_per_m2": {"r²SCAN+rVV10": -2.2, "PBEsol": -2.01, "LDA": -2.14}, "e31_C_per_m2": {"r²SCAN+rVV10": -1.69, "PBEsol": -1.58, "LDA": -0.92}, "e32_C_per_m2": {"r²SCAN+rVV10": -2.16, "PBEsol": -2.04, "LDA": -1.89}, "e15_C_per_m2": {"r²SCAN+rVV10": -0.22, "PBEsol": -0.21, "LDA": -0.06}, "e24_C_per_m2": {"r²SCAN+rVV10": 0.8, "PBEsol": 0.82, "LDA": 0.94}, "d33_pm_per_V": {"r²SCAN+rVV10": -4.5, "PBEsol": -4.0, "LDA": -5.2}, "d31_pm_per_V": {"r²SCAN+rVV10": -2.4, "PBEsol": -2.4, "LDA": 0.9}, "d32_pm_per_V": {"r²SCAN+rVV10": -4.1, "PBEsol": -4.1, "LDA": -4.1}, "d15_pm_per_V": {"r²SCAN+rVV10": -3.7, "PBEsol": -3.7, "LDA": -0.7}, "d24_pm_per_V": {"r²SCAN+rVV10": 10.9, "PBEsol": 12.1, "LDA": 13.2}, "d33f_pm_per_V": {"r²SCAN+rVV10": -6.55, "PBEsol": -6.11, "LDA": -6.33}, "C11_C22_C33_GPa": {"r²SCAN+rVV10": [301, 342, 347], "PBEsol": [293, 327, 335], "LDA": [332, 348, 348]}, "C23_C13_C12_GPa": {"r²SCAN+rVV10": [116, 102, 118], "PBEsol": [113, 102, 115], "LDA": [121, 123, 134]}, "C44_C55_C66_GPa": {"r²SCAN+rVV10": [78, 53, 95], "PBEsol": [72, 51, 92], "LDA": [76, 60, 102]}, "Hill_bulk_and_shear_moduli_GPa": {"r²SCAN+rVV10": [183, 85], "PBEsol": [178, 81], "LDA": [198, 88]}, "gap_eV": {"r²SCAN+rVV10": 2.49, "PBEsol": 2.19, "LDA": 2.26}, "lattice_constants_A": {"r²SCAN+rVV10": [5.292, 5.061, 5.072], "PBEsol": [5.281, 5.055, 5.065], "LDA": [5.229, 5.016, 5.024]}, "no_value": {"r²SCAN": "It relaxed to a structure nearer to the tetragonal phase. It ended 0.40 Å rms from the pure tetragonal phase, with 3 atoms over 0.7 Å from its sites, and 30% of the way to the polar phase.", "HSE06": "It relaxed to a structure nearer to the tetragonal phase. It ended 0.41 Å rms from the pure tetragonal phase, with 3 atoms over 0.7 Å from its sites, and 32% of the way to the polar phase."}, "what_explains_them_in_r²SCAN+rVV10": {"volume_per_cation_site_A3": 33.96, "density_g_per_cm3": 7.847, "by_element": {"Si": {"coordination": 4.3, "bond_A": 1.709, "bader_charge_e": 3.28, "mean_born_charge_e": 3.93, "shift_against_O_pm_per_MV_per_cm": 0.16, "shift_against_O_pm_per_percent_of_strain": 0.29}, "Hf": {"coordination": 6.5, "bond_A": 2.122, "bader_charge_e": 2.73, "mean_born_charge_e": 5.25, "shift_against_O_pm_per_MV_per_cm": 1.29, "shift_against_O_pm_per_percent_of_strain": -1.39}, "Zr": {"coordination": 6.5, "bond_A": 2.137, "bader_charge_e": 2.69, "mean_born_charge_e": 5.33, "shift_against_O_pm_per_MV_per_cm": 1.21, "shift_against_O_pm_per_percent_of_strain": -1.44}, "Ce": {"coordination": 6.6, "bond_A": 2.259, "bader_charge_e": 2.42, "mean_born_charge_e": 5.57, "shift_against_O_pm_per_MV_per_cm": 2.05, "shift_against_O_pm_per_percent_of_strain": -3.67}, "O": {"coordination": 3.0, "bond_A": 2.081, "bader_charge_e": -1.36, "mean_born_charge_e": -2.61}}, "largest_shear_stress_that_the_held_shape_leaves_GPa": 0.9, "anions'_mean_polar_shift_A": 0.234, "effective_polar_frequency_per_cm": 279, "ions'_part_of_the_permittivity_33": {"linear": 28.3, "between fields of ±1 MV/cm": 28.7}, "with_the_ions_clamped": {"e33_C_per_m2": 0.54, "C33_GPa": 438}, "ions'_part_of_e33_C_per_m2": {"linear": -2.75, "between strains of ±0.5%": -2.77}}}, "tetragonal (P4₂/nmc)": {"mean_static_permittivity": {"r²SCAN+rVV10": 35.5, "r²SCAN": 35.8, "PBEsol": 35.6, "LDA": 53.3, "HSE06": 32.7}, "static_permittivity's_principal_values": {"r²SCAN+rVV10": [19.4, 40.4, 46.6], "r²SCAN": [19.7, 41.4, 46.3], "PBEsol": [20.4, 41.0, 45.5], "LDA": [20.8, 46.5, 92.6], "HSE06": [19.4, 39.1, 39.6]}, "mean_optical_permittivity": {"r²SCAN+rVV10": 4.92, "r²SCAN": 4.9, "PBEsol": 5.38, "LDA": 5.4, "HSE06": 4.53}, "gap_eV": {"r²SCAN+rVV10": 2.44, "r²SCAN": 2.39, "PBEsol": 2.12, "LDA": 2.15, "HSE06": 4.1}, "lattice_constants_A": {"r²SCAN+rVV10": [5.256, 5.085, 5.059], "r²SCAN": [5.281, 5.096, 5.069], "PBEsol": [5.241, 5.08, 5.053], "LDA": [5.171, 5.042, 5.015], "HSE06": [5.268, 5.085, 5.061]}, "share_of_Hf_and_Zr_with_eight_bonds_of_those_that_vacancies_allow": {"r²SCAN+rVV10": 0.54, "r²SCAN": 0.46, "PBEsol": 0.5, "LDA": 0.68, "HSE06": 0.46}, "no_value": {"r²SCAN+rVV10": "It's unstable against some strain, so nothing that rests on its stiffness is given."}, "what_explains_them_in_r²SCAN+rVV10": {"volume_per_cation_site_A3": 33.8, "density_g_per_cm3": 7.886, "by_element": {"Si": {"coordination": 4.0, "bond_A": 1.659, "bader_charge_e": 3.31, "mean_born_charge_e": 3.88, "shift_against_O_pm_per_MV_per_cm": 0.83}, "Hf": {"coordination": 6.3, "bond_A": 2.122, "bader_charge_e": 2.74, "mean_born_charge_e": 5.29, "shift_against_O_pm_per_MV_per_cm": 2.69}, "Zr": {"coordination": 6.2, "bond_A": 2.129, "bader_charge_e": 2.69, "mean_born_charge_e": 5.38, "shift_against_O_pm_per_MV_per_cm": 1.99}, "Ce": {"coordination": 7.2, "bond_A": 2.291, "bader_charge_e": 2.43, "mean_born_charge_e": 5.4, "shift_against_O_pm_per_MV_per_cm": 1.84}, "O": {"coordination": 2.9, "bond_A": 2.076, "bader_charge_e": -1.37, "mean_born_charge_e": -2.62}}, "largest_shear_stress_that_the_held_shape_leaves_GPa": 0.8, "anions'_mean_tetragonal_shift_along_a_b_c_A": [0.33, 0.08, 0.06], "effective_polar_frequency_per_cm": 238, "ions'_part_of_the_permittivity_33": {"linear": 39.6, "between fields of ±1 MV/cm": 51.1}}}, "monoclinic (P2₁/c)": {"mean_static_permittivity": {"r²SCAN+rVV10": 19.1, "r²SCAN": 19.4, "PBEsol": 19.7, "LDA": 18.9, "HSE06": 18.7}, "static_permittivity's_principal_values": {"r²SCAN+rVV10": [16.5, 19.0, 21.8], "r²SCAN": [16.8, 19.4, 22.0], "PBEsol": [17.2, 19.6, 22.2], "LDA": [16.7, 18.8, 21.2], "HSE06": [16.3, 18.7, 20.9]}, "mean_optical_permittivity": {"r²SCAN+rVV10": 4.73, "r²SCAN": 4.71, "PBEsol": 5.15, "LDA": 5.16, "HSE06": 4.35}, "Hill_bulk_and_shear_moduli_GPa": {"r²SCAN+rVV10": [177, 82]}, "gap_eV": {"r²SCAN+rVV10": 2.41, "r²SCAN": 2.36, "PBEsol": 2.14, "LDA": 2.2, "HSE06": 4.12}, "lattice_constants_A": {"r²SCAN+rVV10": [5.374, 5.132, 5.132], "r²SCAN": [5.391, 5.148, 5.151], "PBEsol": [5.362, 5.129, 5.144], "LDA": [5.312, 5.085, 5.1], "HSE06": [5.381, 5.146, 5.147]}, "what_explains_them_in_r²SCAN+rVV10": {"angles_deg": [90.0, 90.0, 98.1], "volume_per_cation_site_A3": 35.03, "density_g_per_cm3": 7.609, "by_element": {"Si": {"coordination": 4.4, "bond_A": 1.715, "bader_charge_e": 3.29, "mean_born_charge_e": 3.92, "shift_against_O_pm_per_MV_per_cm": 0.3}, "Hf": {"coordination": 6.4, "bond_A": 2.12, "bader_charge_e": 2.72, "mean_born_charge_e": 5.14, "shift_against_O_pm_per_MV_per_cm": 0.57}, "Zr": {"coordination": 6.4, "bond_A": 2.126, "bader_charge_e": 2.68, "mean_born_charge_e": 5.26, "shift_against_O_pm_per_MV_per_cm": 0.6}, "Ce": {"coordination": 6.4, "bond_A": 2.249, "bader_charge_e": 2.42, "mean_born_charge_e": 5.48, "shift_against_O_pm_per_MV_per_cm": 0.63}, "O": {"coordination": 3.0, "bond_A": 2.08, "bader_charge_e": -1.36, "mean_born_charge_e": -2.57}}, "largest_shear_stress_that_the_held_shape_leaves_GPa": 0.4, "effective_polar_frequency_per_cm": 338, "ions'_part_of_the_permittivity_33": {"linear": 14.3, "between fields of ±1 MV/cm": 14.4}}}}, "changes": {"from": "Hf0.5Zr0.5O2, stress-free", "the polar phase's mean static permittivity": {"r²SCAN+rVV10": 4.1, "PBEsol": 3.6, "LDA": 3.5, "methods_agree_on_the_sign": "yes"}, "the polar phase's e33, in C/m²": {"r²SCAN+rVV10": -0.68, "PBEsol": -0.57, "LDA": -0.53, "methods_agree_on_the_sign": "yes"}, "the polar phase's d33 with its plane clamped, in pm/V": {"r²SCAN+rVV10": -2.67, "PBEsol": -2.29, "LDA": -2.17, "methods_agree_on_the_sign": "yes"}, "the tetragonal phase's mean static permittivity": {"r²SCAN+rVV10": -24.7, "r²SCAN": -41.5, "PBEsol": -27.8, "LDA": 7.1, "HSE06": -30.2, "methods_agree_on_the_sign": "no"}, "the monoclinic phase's mean static permittivity": {"r²SCAN+rVV10": 0.6, "r²SCAN": 0.6, "PBEsol": 0.3, "LDA": 0.4, "HSE06": 0.6, "methods_agree_on_the_sign": "yes"}}, "r²SCAN+rVV10_structure_of_the_polar_phase": {"cell_A": [[10.585, 0.0, 0.0], [0.0, 10.121, 0.0], [0.0, 0.0, 10.145]], "fractional_positions": {"Si": "0.9751 0.0251 0.9584; 0.4535 0.5406 0.5219", "Hf": "0.9800 0.9861 0.5079; 0.0187 0.7542 0.2497; 0.9990 0.5016 0.4871; 0.0242 0.2673 0.7426; 0.7313 0.7534 0.4947; 0.7459 0.2506 0.4908; 0.5121 0.7619 0.7594; 0.5123 0.7436 0.2528; 0.4878 0.4889 0.0009; 0.5212 0.2608 0.7373; 0.2687 0.9809 0.2525; 0.2416 0.7546 0.0127; 0.2240 0.7660 0.5104; 0.2376 0.2519 0.9934", "Zr": "0.0163 0.7706 0.7695; 0.9837 0.4860 0.0051; 0.0107 0.2421 0.2436; 0.7607 0.9884 0.7505; 0.7741 0.9779 0.2430; 0.7405 0.7538 0.0077; 0.7648 0.4832 0.2555; 0.7376 0.2550 0.9939; 0.4890 0.9917 0.0040; 0.4858 0.9840 0.5035; 0.2697 0.9987 0.7583; 0.2656 0.4993 0.7540; 0.2552 0.4827 0.2525; 0.2298 0.2445 0.4878", "Ce": "0.7685 0.4988 0.7407; 0.5148 0.2557 0.2580", "O": "0.8699 0.8802 0.8907; 0.8836 0.8497 0.6351; 0.8632 0.8517 0.3844; 0.8802 0.8293 0.1374; 0.9345 0.6074 0.8409; 0.8264 0.5914 0.5468; 0.9344 0.5836 0.3114; 0.8155 0.5780 0.0672; 0.8773 0.3488 0.8709; 0.9126 0.3665 0.6133; 0.8727 0.3450 0.3686; 0.8827 0.3439 0.1213; 0.9389 0.0964 0.8141; 0.8189 0.0848 0.5758; 0.9342 0.0790 0.3242; 0.8416 0.0732 0.0535; 0.6126 0.8955 0.8764; 0.6330 0.8799 0.6267; 0.6074 0.8783 0.3763; 0.6365 0.8856 0.1274; 0.6797 0.6717 0.8254; 0.5672 0.6335 0.5843; 0.6820 0.6550 0.3200; 0.5717 0.6514 0.0786; 0.6104 0.3862 0.8776; 0.6675 0.3554 0.6363; 0.6326 0.3863 0.3803; 0.6362 0.3924 0.1213; 0.6833 0.1557 0.8199; 0.5686 0.1492 0.5682; 0.6894 0.1385 0.3258; 0.5885 0.1467 0.0724; 0.3630 0.8599 0.8821; 0.3830 0.8583 0.6316; 0.3583 0.8406 0.3780; 0.3947 0.8593 0.1299; 0.4288 0.5994 0.8386; 0.3239 0.6097 0.5844; 0.4382 0.5787 0.3629; 0.3328 0.6049 0.1042; 0.3638 0.3559 0.8615; 0.4288 0.4028 0.6097; 0.3463 0.3486 0.3669; 0.3799 0.3617 0.1122; 0.4350 0.0970 0.8271; 0.3229 0.0980 0.5827; 0.4264 0.0769 0.3334; 0.3236 0.0951 0.0804; 0.0986 0.9170 0.9027; 0.1322 0.8992 0.6394; 0.1113 0.8865 0.3866; 0.1515 0.8668 0.1455; 0.1853 0.6705 0.8343; 0.0730 0.6546 0.5944; 0.1719 0.6370 0.3537; 0.0819 0.6401 0.0864; 0.1188 0.4030 0.8704; 0.1601 0.3871 0.6193; 0.1072 0.3786 0.3678; 0.1349 0.3734 0.1211; 0.1865 0.1669 0.8148; 0.0658 0.1544 0.5680; 0.1767 0.1442 0.3151; 0.0658 0.1357 0.0453"}}, "notes_on_the_results": {"doubts": ["In every method the tetragonal cell has distorted with the cell's own period, and only 46 to 68% of the Hf and Zr that could have eight bonds keep them. That can halve its permittivity.", "In r²SCAN+rVV10 the tetragonal cell would deform if it were wholly free, so its permittivity is only that of a held cell. The other methods weren't tested for that.", "The tetragonal phase's ions don't respond linearly to fields of ±1 MV/cm in r²SCAN+rVV10, so its linear values may hold only for much smaller ones.", "The methods disagree widely on the tetragonal phase's mean static permittivity: from 32.7 to 53.3.", "The tetragonal phase's atoms moved further after its cell was relaxed, which leaves a stress of 0.6 GPa in LDA.", "In r²SCAN+rVV10 the monoclinic cell lies 30% of the way from the pure phase to the tetragonal phase, so its permittivity can be far from an undistorted one's."]}, "run_times": ["one phase's search with PET-MAD, and its r²SCAN+rVV10 relaxations in our DFT code, 6 runs (96 atoms): 350 to 798 s each on 8 vCPUs (AMD EPYC, Intel Xeon).", "r²SCAN+rVV10 relaxations and responses to fields and strains, for 3 phases, in our DFT code (96 atoms): 3,964 s on 16 vCPUs (Intel Xeon).", "the phases relaxed again in r²SCAN, in our DFT code, with steps from PET-MAD (96 atoms): 873 s on 8 vCPUs (Intel Xeon).", "r²SCAN relaxations and responses to fields and strains, for 2 phases, in our DFT code (96 atoms): 904 s on 16 vCPUs (AMD EPYC).", "the phases relaxed again in PBEsol, in our DFT code, with steps from PET-MAD (96 atoms): 205 s on 8 vCPUs (Intel Xeon).", "PBEsol relaxations and responses to fields and strains, for 3 phases, in our DFT code (96 atoms): 2,487 s on 16 vCPUs (Intel Xeon).", "the phases relaxed again in LDA, in our DFT code, with steps from PET-MAD (96 atoms): 269 s on 8 vCPUs (Intel Xeon).", "LDA relaxations and responses to fields and strains, for 3 phases, in our DFT code (96 atoms): 1,605 s on 16 vCPUs (AMD EPYC).", "HSE06 relaxations and responses to fields and strains, for 3 phases, in our DFT code (96 atoms): 553 s on one H100."]}